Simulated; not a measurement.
{"formula": "Sr4CaFe2O6S2", "space_group": "P-4m2", "property": "effective masses", "method": {"name": "r²SCAN without spin–orbit coupling or phonons, as the bare bands' conductivity masses, averaged over each edge's carriers at 300 K", "program": "The DFT code and BoltzTraP2 26.3.1"}, "notes": ["A carrier's mass is the harmonic mean over directions.", "The distance to the next band is the least at one k-point, among the states within 0.1 eV of the edge.", "The masses are averaged over magnetic domains.", "The moments are held in their order, which a real crystal may have lost at 300 K. Another order, even of nearly the same energy, can halve or double a heavy mass.", "Values are capped at 50 mₑ. A heavier mass is only rough, and the interpolation's noise can make it far too light.", "The remaining notes are on the crystal's structure and ground state.", "r²SCAN can choose the wrong magnetic order, or give one to a crystal that really has none."], "caution": "Some of these results are doubtful; see the notes after them.", "values": {"electron_mass_mₑ": 16, "electron_masses_by_direction_mₑ": {"in the ab plane": 10, "along c": "over 50"}, "electron_density_of_states_mass_mₑ": 14, "effective_density_of_conduction_states_at_300_K_per_cm3": 1.3e+21, "distance_to_the_next_conduction_band_of_its_spin_eV": 0.0, "hole_mass_mₑ": 1.8, "hole_masses_by_direction_mₑ": {"in the ab plane": 1.2, "along c": "over 50"}, "hole_density_of_states_mass_mₑ": 4.1, "effective_density_of_valence_states_at_300_K_per_cm3": 2.1e+20, "distance_to_the_next_valence_band_of_its_spin_eV": 0.0}, "structure": {"cell": {"a": 3.898, "c": 16.733}, "sites": [["Sr", "2g", 0, 0.5, 0.2047], ["Sr", "2g", 0, 0.5, 0.4173], ["Ca", "1a", 0, 0, 0], ["Fe", "2g", 0, 0.5, 0.6775], ["O", "2e", 0, 0, 0.3021], ["O", "2f", 0.5, 0.5, 0.3023], ["O", "2g", 0, 0.5, 0.5643], ["S", "2g", 0, 0.5, 0.8877]], "relaxed_in": "r²SCAN", "starting_structure": "a calculated one from the Alexandria database"}, "ground_state": {"method": "r²SCAN", "program": "dft", "energy_above_hull_meV_per_atom": 61, "magnetic_order": "antiferromagnetic"}, "notes_on_the_results": {"notes": ["Electrons: 10.4 mₑ in the ab plane and over 9700 along c, with a harmonic mean of 15.6. Their density-of-states mass, with all bands and valleys, is 14.1 mₑ. At the edge's own wavevector, the next band of its spin lies 0.03 eV higher. Among the states within 0.1 eV of the edge, that vertical distance falls to zero.", "Holes: 1.18 mₑ in the ab plane and 8400 along c, with a harmonic mean of 1.77. Their density-of-states mass, with all bands and valleys, is 4.08 mₑ. At the edge's own wavevector, the next band of its spin lies 0.03 eV lower. Among the states within 0.1 eV of the edge, that vertical distance falls to zero.", "The gap of these bands, 2.00 eV, is well under HSE06's, 3.70, but HSE06 can overstate the gaps of such compounds, so either may be the nearer.", "The magnetic cell is twice as large as the crystal's primitive cell. That folds the bands, so the next band can be the same one, brought from another wavevector.", "A check of the slopes at some points suggests that the interpolation makes the electrons about 8% too heavy.", "The remaining notes are on the crystal's structure and ground state.", "Without a U, the gap in r²SCAN of a compound with moments on an open d shell can be several times too narrow."], "on_the_method": {"known_error": "We have no test on magnets or on bands as narrow as its electrons', whose masses depend strongly on the functional, and whose real carriers often hop as small polarons."}}, "run_times": {"this_property": ["r²SCAN single point with band energies, 6 runs (30 atoms, 100 k-points, spin-polarised): from 33 s (bands at 1 k-point) to 5.0 min (bands at 320 k-points) on 16 vCPUs (AMD EPYC), summing to 16 min.", "BoltzTraP2, band interpolation and Boltzmann transport (30 atoms, 20 bands, 378 irreducible k-points): 7 s on 4 vCPUs (AMD EPYC).", "Together these used 4.4 vCPU-hours."]}}